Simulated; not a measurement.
{"formula": "NaDyS2", "space_group": "R-3m", "property": "Seebeck coefficient against doping and temperature", "of": {"carriers": "holes"}, "method": {"name": "Boltzmann equation at a constant relaxation time, on HSE06's bands without spin–orbit coupling, as our own script fitted them to its levels and r²SCAN's", "program": "Our DFT code and BoltzTraP2 26.3.1", "known_error": "In our only tests with gaps over 1 eV in r²SCAN, on three oxides and TiCoSb, whose gaps reach 2.2 eV, it fell short of all 14 measured coefficients, typically by a third. Those tests were with spin–orbit coupling."}, "notes": ["BoltzTraP2 interpolated the bands from 322 k-points that symmetry leaves distinct, and misses further points near the edges by about 2 meV.", "Each mass is that of one parabolic band with as many holes and the same conductivity or Seebeck coefficient.", "The values without an axis are for grains of all orientations side by side.", "While one sign of carrier conducts, the coefficient depends on how the relaxation time changes with energy, and not on its length. The second set of values has scattering in proportion to the density of states, which in doped crystals missed measurements by more, nearly always falling short, and sometimes had the wrong sign.", "Doping only moves the Fermi level in the static crystal's bands, which is crude at 10²¹ per cm³. Phonon drag and polarons are left out, and whether the crystal can be so doped or so heated isn't calculated.", "The remaining notes are on the crystal's structure and ground state.", "Dy is calculated as trivalent, with its 4f electrons held in the core, so their moment and levels are left out. Its PAW file is pslibrary's, regenerated with an added f projector that was set by agreement with VASP.", "The gap in r²SCAN is usually too narrow, but the 4f levels that are left out, above all Pr's and Tb's, can really lie inside a wide gap, and make the real one narrower still."], "caution": "Some of these results are doubtful; see the notes after them.", "structure": {"cell": {"a": 3.969, "c": 19.847}, "sites": [["Na", "3a", 0, 0, 0], ["Dy", "3b", 0, 0, 0.5], ["S", "6c", 0, 0, 0.2427]], "relaxed_in": "r²SCAN", "starting_structure": "a calculated one from the Materials Project"}, "values": {"net_doping_per_cm3": [1e+18, 1e+19, 1e+20, 1e+21], "seebeck_coefficient_microvolt_per_K": {"300 K": [587, 390, 211, 92], "600 K": [711, 513, 320, 147], "900 K": [768, 570, 373, 186]}, "seebeck_coefficient_with_scattering_by_density_of_states_microvolt_per_K": {"300 K": [500, 304, 123, 65], "600 K": [624, 426, 237, 105], "900 K": [698, 500, 306, 139]}, "seebeck_coefficient_by_axis_microvolt_per_K": {"a": {"300 K": [577, 381, 200, 90], "600 K": [704, 506, 313, 147], "900 K": [766, 568, 372, 188]}, "c": {"300 K": [656, 460, 280, 98], "600 K": [744, 545, 347, 148], "900 K": [775, 577, 378, 178]}}, "conductivity_over_relaxation_time_1e18_per_ohm_m_s": {"300 K": [0.029, 0.29, 2.7, 22], "600 K": [0.024, 0.24, 2.3, 21], "900 K": [0.022, 0.22, 2.2, 20]}, "conductivity_over_relaxation_time_by_axis_1e18_per_ohm_m_s": {"a": {"300 K": [0.038, 0.38, 3.5, 25], "600 K": [0.029, 0.29, 2.8, 25], "900 K": [0.026, 0.26, 2.6, 24]}, "c": {"300 K": [0.011, 0.11, 1.2, 16], "600 K": [0.013, 0.14, 1.4, 14], "900 K": [0.013, 0.13, 1.3, 13]}}, "fermi_level_below_the_valence_band_top_eV": {"300 K": [-0.11, -0.05, 0.02, 0.13], "600 K": [-0.29, -0.17, -0.04, 0.11], "900 K": [-0.49, -0.31, -0.13, 0.08]}, "conductivity_mass_in_electron_masses": {"300 K": [0.97, 0.97, 1.0, 1.3], "600 K": [1.2, 1.2, 1.2, 1.3], "900 K": [1.3, 1.3, 1.3, 1.4]}, "seebeck_mass_in_electron_masses": {"300 K": [2.1, 2.1, 2.3, 3.3], "600 K": [2.7, 2.7, 2.8, 3.0], "900 K": [2.8, 2.8, 2.8, 2.8]}, "highest_power_factor_over_relaxation_time_1e10_W_per_m_K2_s": {"300 K": 19, "600 K": 46, "900 K": 70}, "doping_at_that_power_factor_per_cm3": {"300 K": 8e+20, "600 K": 1e+21, "900 K": 1e+21}, "seebeck_coefficient_at_that_power_factor_microvolt_per_K": {"300 K": 103, "600 K": 147, "900 K": 186}, "gap_of_these_bands_eV": 3.2}, "ground_state": {"method": "r²SCAN", "program": "our DFT code", "energy_above_hull_meV_per_atom": 0, "magnetic_order_without_4f_moments": "none"}, "notes_on_the_results": {"notes": ["The bands are r²SCAN's, corrected by a fit to HSE06's own levels at 58 k-points. Near the edges the fit misses a point that is left out of it by about 1 meV, on average.", "The bands have a gap of 3.20 eV, against a gap of 2.66 eV in r²SCAN. The 4f electrons of Dy are held in the core. That leaves out their moments, which would scatter the carriers, and their levels, which may lie in the gap and trap them.", "Within 0.3 eV of their top, the valence bands have maxima at Γ (one valley, shared by 2 bands).", "These bands leave out spin–orbit coupling, which our DFT code can't give with the PAW files that we made to hold 4f in the core. It would change the coefficient wherever it splits or moves a band's edge, and may well split the holes', which several bands share. In VASP's r²SCAN, the bands have a gap of 2.62 eV with it, and a gap of 2.68 eV without.", "The highest power factor is sought among the dopings of 10¹⁷ to 10²¹ per cm³ that give the coefficient the carriers' own sign, and leave the Fermi level within 0.5 eV of the gap. At 600 and 900 K it is still rising at one of those limits.", "The remaining notes are on the crystal's structure and ground state.", "Learned potentials relaxed some other structures of this formula and put them higher, and DFT didn't calculate them, so one may still be lower."]}, "run_times": {"this_property": ["Our DFT code, r²SCAN single point with band energies, 6 runs (4 atoms, 108 k-points): from 7 s (bands at 58 k-points) to 11 s (bands at 175 k-points) on 4 vCPUs, summing to 49 s.", "Gaussian-process model of a hybrid's correction to the bands, 3 runs: 1 to 2 s each on 4 vCPUs (Intel Xeon), summing to 5 s.", "Our DFT code, HSE06 single point with band energies, 2 runs (4 atoms, 64 k-points, light settings): 65 s (bands at 20 k-points) and 80 s (bands at 28 k-points) on 16 vCPUs (AMD EPYC).", "BoltzTraP2, band interpolation and Boltzmann transport (4 atoms, 4 bands, 322 irreducible k-points): 19 s on 4 vCPUs (Intel Xeon).", "BoltzTraP2, band interpolation and search for valleys (4 atoms, 4 bands, 322 irreducible k-points): 18 s on 4 vCPUs (Intel Xeon).", "Together these used 45 vCPU-minutes."]}}